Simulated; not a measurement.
{"material": "amorphous Y₀.₈Si₀.₂O₁.₁₆N₀.₂₉ on 4H-SiC", "family": "amorphous insulators on GaN and silicon carbide", "design": {"channel": "4H-SiC", "host": "Y", "guest": "Si", "share": 0.2, "nitrogen": 0.2}, "what": "one cell of amorphous Y₀.₈Si₀.₂O₁.₁₆N₀.₂₉", "formula": "Y34N12O49Si8", "method": "Quenched from the melt with the learned potential PET-MAD, which also gave the vibrations, and relaxed with its cell in r²SCAN (our DFT code). The gap with vibrations is from one snapshot, so its difference from the gap at rest is noisy. A gap is at Γ. It passes over one filled level for every 20 anions, and up to as many empty ones that are spread over fewer than ten atoms. The optical permittivity is from r²SCAN in VASP.", "check_against_measurements": {"summary": "Barriers for holes were compared with 18 photoemission values from three groups, mostly of simple oxides on GaN. A change of insulator within one group's values was 0.63 eV off, against 1.03 eV for predicting no change, but among the metal oxides alone it was hardly better than predicting no change. Barriers for electrons failed the same check (1.6 eV off, no better than no change), and oxynitrides, the interface's own dipole and the other properties are unchecked.", "properties": {"barrier for holes": {"bar": "missed, with an error in a change of 0.63 eV, where 0.5 was allowed and predicting no change gives 1.03", "least_change_taken_as_resolved": "0.65 eV"}}, "failed": {"barrier for electrons": "an error in a change of 1.63 eV, against a bar of 0.50 and 1.60 for predicting no change"}}, "known_limit": "Against 12 measured cases on GaN and SiC, ten of this method's conduction edges were within about 0.8 eV, as often high as low. MgO's was about 3 eV too low, and that of an oxide of Al and Ti 1.5 eV too high. So a change in the barrier for electrons between insulators was no better than predicting none.", "caveats": ["By our own rule, a cell is partly crystallised if its cations' strongest Bragg peak is over half a perfect crystal's. Glassy ones have 0.15 to 0.4 of it, and some lie between.", "The hybrid's gaps of these glasses can miss those of real films by about 2 eV either way. Silica's is 9.9 eV against a measured 8.9 (Afanas'ev and Stesmans, 2000), and MgO's barriers on GaN are 2.3 eV for holes and 0.1 for electrons, against a measured 1.2 and 2.8 (Supardan and colleagues, 2019)."], "quench_ps": 13.8, "partly_crystallised": false, "density_g_cm3": 4.745, "optical_permittivity_zz": 4.017, "gap_ev": {"r2scan": 3.172, "hse06": 3.96, "dielectric_dependent_pbe0": 4.678, "dielectric_dependent_pbe0_with_vibrations": 4.799}, "cations": {"Si": {"anions_around": 4.0, "median_bond_angstrom": 1.67}, "Y": {"anions_around": 6.382, "median_bond_angstrom": 2.331}}, "largest_force_left_ev_angstrom": 0.013, "structure_from_learned_potential": {"lattice_angstrom": [[11.392, 0.0, 0.0], [0.0, 11.392, 0.0], [0.0, 0.0, 11.392]], "sites_fractional": [["Si", 0.4218, 0.1619, 0.5596], ["Y", 0.5228, 0.323, 0.0766], ["O", 0.8466, 0.7588, 0.124], ["Y", 0.0115, 0.6547, 0.043], ["O", 0.0605, 0.2199, 0.2049], ["O", 0.2, 0.2521, 0.8673], ["O", 0.2012, 0.5722, 0.0923], ["Y", 0.0778, 0.4129, 0.2577], ["O", 0.8461, 0.0032, 0.9057], ["N", 0.1281, 0.5876, 0.3548], ["Si", 0.1687, 0.5639, 0.4915], ["O", 0.5579, 0.3688, 0.2657], ["Y", 0.0933, 0.9376, 0.2449], ["O", 0.7527, 0.2164, 0.7286], ["Y", 0.917, 0.3771, 0.5169], ["Y", 0.4067, 0.975, 0.0966], ["Y", 0.5546, 0.6575, 0.163], ["Y", 0.7443, 0.8561, 0.0016], ["O", 0.0162, 0.0176, 0.0827], ["N", 0.4038, 0.4906, 0.0003], ["Y", 0.9043, 0.3876, 0.8856], ["O", 0.5641, 0.203, 0.5648], ["Y", 0.2129, 0.181, 0.338], ["O", 0.6872, 0.6871, 0.6859], ["N", 0.5326, 0.1229, 0.1773], ["Y", 0.7505, 0.8818, 0.302], ["O", 0.9113, 0.0047, 0.6168], ["O", 0.3939, 0.2151, 0.4247], ["O", 0.3886, 0.5645, 0.2309], ["N", 0.2835, 0.3559, 0.1916], ["O", 0.3268, 0.0612, 0.9552], ["Si", 0.7758, 0.5727, 0.6985], ["O", 0.077, 0.7575, 0.1973], ["Y", 0.7297, 0.079, 0.5788], ["O", 0.2742, 0.8864, 0.7526], ["Y", 0.4772, 0.9043, 0.4103], ["Y", 0.3116, 0.6761, 0.9351], ["Y", 0.1621, 0.1525, 0.0376], ["O", 0.8988, 0.6403, 0.7118], ["O", 0.9785, 0.3268, 0.7242], ["N", 0.1035, 0.3118, 0.4353], ["Y", 0.6346, 0.1287, 0.849], ["Y", 0.6547, 0.6261, 0.4819], ["N", 0.0612, 0.821, 0.6811], ["O", 0.8238, 0.7518, 0.4507], ["O", 0.3507, 0.2453, 0.6563], ["Y", 0.7555, 0.4397, 0.2248], ["Y", 0.9342, 0.657, 0.3108], ["O", 0.5602, 0.8268, 0.2534], ["O", 0.2462, 0.0506, 0.186], ["O", 0.6447, 0.4788, 0.064], ["Y", 0.1622, 0.3255, 0.62], ["Y", 0.2089, 0.8904, 0.5445], ["O", 0.646, 0.9732, 0.7211], ["Y", 0.4019, 0.418, 0.3664], ["Y", 0.8738, 0.813, 0.6268], ["O", 0.447, 0.7031, 0.8021], ["O", 0.1333, 0.7596, 0.8974], ["O", 0.1021, 0.9996, 0.8546], ["Y", 0.2692, 0.0909, 0.7722], ["O", 0.6922, 0.6089, 0.2932], ["N", 0.112, 0.128, 0.6446], ["Y", 0.4912, 0.8625, 0.7043], ["O", 0.6835, 0.2148, 0.0198], ["O", 0.7695, 0.2649, 0.3105], ["O", 0.2228, 0.6816, 0.5604], ["O", 0.5168, 0.4947, 0.506], ["O", 0.6, 0.9946, 0.998], ["Si", 0.1338, 0.8706, 0.8], ["Y", 0.3953, 0.5928, 0.6333], ["Y", 0.6193, 0.3653, 0.6613], ["Y", 0.5824, 0.5674, 0.8944], ["O", 0.9359, 0.5106, 0.1421], ["N", 0.7875, 0.0409, 0.133], ["O", 0.3596, 0.7809, 0.0887], ["O", 0.9015, 0.4753, 0.3591], ["N", 0.7565, 0.483, 0.583], ["O", 0.2577, 0.534, 0.7721], ["O", 0.2803, 0.4722, 0.5166], ["O", 0.9399, 0.1985, 0.9691], ["O", 0.0652, 0.5106, 0.5793], ["Y", 0.5954, 0.1919, 0.3458], ["Si", 0.0197, 0.0866, 0.5357], ["Si", 0.3145, 0.4832, 0.1219], ["Y", 0.9639, 0.1288, 0.775], ["N", 0.3944, 0.0166, 0.582], ["O", 0.0111, 0.5339, 0.8959], ["O", 0.2868, 0.8581, 0.3633], ["O", 0.9052, 0.1745, 0.4937], ["N", 0.1032, 0.0289, 0.4274], ["O", 0.5063, 0.2643, 0.8713], ["Y", 0.9086, 0.1398, 0.295], ["Si", 0.6521, 0.0953, 0.0961], ["N", 0.653, 0.0079, 0.4155], ["O", 0.9192, 0.9499, 0.3149], ["Si", 0.896, 0.0688, 0.0258], ["Y", 0.2528, 0.7055, 0.2506], ["Y", 0.3491, 0.3749, 0.8417], ["Y", 0.0867, 0.6221, 0.7387], ["O", 0.4952, 0.4719, 0.7478], ["O", 0.4949, 0.7604, 0.5404], ["O", 0.7468, 0.4907, 0.8158], ["O", 0.6125, 0.7258, 0.9936]]}, "structure_after_r2scan": {"lattice_angstrom": [[11.473, -0.145, 0.926], [-0.145, 11.272, 0.075], [0.926, 0.075, 11.443]], "sites_fractional": [["Si", 0.4163, 0.1317, 0.534], ["Y", 0.5351, 0.3339, 0.0583], ["O", 0.8117, 0.7717, 0.1011], ["Y", 0.9738, 0.6642, 0.0856], ["O", 0.1039, 0.2341, 0.2119], ["O", 0.2188, 0.2289, 0.8857], ["O", 0.2213, 0.5682, 0.1121], ["Y", 0.13, 0.4208, 0.2621], ["O", 0.862, 0.0166, 0.9557], ["N", 0.1384, 0.5855, 0.3813], ["Si", 0.1621, 0.5587, 0.5181], ["O", 0.5658, 0.3533, 0.263], ["Y", 0.066, 0.9426, 0.2933], ["O", 0.7157, 0.2504, 0.6577], ["Y", 0.8875, 0.3558, 0.5942], ["Y", 0.4072, 0.9739, 0.0357], ["Y", 0.6332, 0.6552, 0.1467], ["Y", 0.7822, 0.8439, 0.9303], ["O", 0.9642, 0.0348, 0.1542], ["N", 0.4304, 0.5228, 0.9732], ["Y", 0.8438, 0.3949, 0.9187], ["O", 0.5486, 0.1956, 0.5224], ["Y", 0.3047, 0.1869, 0.2487], ["O", 0.6994, 0.7066, 0.6772], ["N", 0.5008, 0.1294, 0.1357], ["Y", 0.7666, 0.9031, 0.2881], ["O", 0.8881, 0.0401, 0.6556], ["O", 0.4027, 0.1194, 0.393], ["O", 0.4129, 0.5888, 0.2129], ["N", 0.3427, 0.3676, 0.1561], ["O", 0.4273, 0.013, 0.8452], ["Si", 0.7876, 0.5924, 0.6545], ["O", 0.0531, 0.768, 0.2326], ["Y", 0.7269, 0.0908, 0.529], ["O", 0.217, 0.8621, 0.7619], ["Y", 0.4673, 0.8938, 0.4005], ["Y", 0.2934, 0.6848, 0.9322], ["Y", 0.1237, 0.1448, 0.0447], ["O", 0.9209, 0.6525, 0.6255], ["O", 0.9348, 0.299, 0.7676], ["N", 0.2392, 0.3125, 0.3864], ["Y", 0.6058, 0.1378, 0.8131], ["Y", 0.6447, 0.6656, 0.4549], ["N", 0.967, 0.8238, 0.7958], ["O", 0.8222, 0.7684, 0.4314], ["O", 0.3413, 0.2279, 0.6237], ["Y", 0.7611, 0.4139, 0.2415], ["Y", 0.9301, 0.5966, 0.3862], ["O", 0.5958, 0.7783, 0.2929], ["O", 0.234, 0.0358, 0.1451], ["O", 0.7022, 0.4574, 0.0658], ["Y", 0.1768, 0.2949, 0.5674], ["Y", 0.2068, 0.8807, 0.5639], ["O", 0.6575, 0.9841, 0.6873], ["Y", 0.4016, 0.439, 0.3547], ["Y", 0.8753, 0.8434, 0.6017], ["O", 0.4423, 0.7161, 0.7909], ["O", 0.1086, 0.7575, 0.9478], ["O", 0.1028, 0.0032, 0.9037], ["Y", 0.2691, 0.0751, 0.7655], ["O", 0.7295, 0.5853, 0.2909], ["N", 0.1215, 0.0936, 0.6542], ["Y", 0.4966, 0.8831, 0.6954], ["O", 0.6877, 0.2103, 0.9679], ["O", 0.7551, 0.2552, 0.3681], ["O", 0.1852, 0.6793, 0.5949], ["O", 0.5157, 0.5137, 0.4803], ["O", 0.6194, 0.9865, 0.972], ["Si", 0.0893, 0.8657, 0.8529], ["Y", 0.3799, 0.603, 0.6377], ["Y", 0.5962, 0.3795, 0.5819], ["Y", 0.5786, 0.5998, 0.8416], ["O", 0.9544, 0.5123, 0.2038], ["N", 0.7346, 0.0807, 0.1577], ["O", 0.3425, 0.7987, 0.0735], ["O", 0.9573, 0.3909, 0.3972], ["N", 0.7627, 0.509, 0.5396], ["O", 0.2383, 0.5509, 0.8025], ["O", 0.2828, 0.4863, 0.5312], ["O", 0.9323, 0.2179, 0.0228], ["O", 0.0647, 0.4712, 0.6064], ["Y", 0.5959, 0.1629, 0.3119], ["Si", 0.0186, 0.0625, 0.5685], ["Si", 0.3544, 0.5098, 0.1097], ["Y", 0.9693, 0.1192, 0.8093], ["N", 0.3838, 0.9936, 0.5904], ["O", 0.9577, 0.5444, 0.9311], ["O", 0.2777, 0.8602, 0.3673], ["O", 0.9951, 0.1928, 0.5069], ["N", 0.0467, 0.9344, 0.4946], ["O", 0.4892, 0.2746, 0.8828], ["Y", 0.9383, 0.2048, 0.3309], ["Si", 0.637, 0.0968, 0.0613], ["N", 0.6318, 0.9929, 0.4049], ["O", 0.8801, 0.0227, 0.3851], ["Si", 0.8696, 0.0897, 0.0756], ["Y", 0.2452, 0.72, 0.246], ["Y", 0.3446, 0.3845, 0.8549], ["Y", 0.0525, 0.6203, 0.7675], ["O", 0.4859, 0.4725, 0.7206], ["O", 0.4778, 0.7598, 0.5416], ["O", 0.7687, 0.5096, 0.7767], ["O", 0.639, 0.7162, 0.9656]]}, "run_times": ["r²SCAN and HSE06 on the channel's crystal in our DFT code (8 atoms): 8 s on 16 vCPUs (Intel Xeon).", "melt, quench and vibrations of the glass with PET-MAD, 6 runs (103 atoms): 1,807 to 1,967 s each on 4 vCPUs (AMD EPYC).", "r²SCAN relaxation of the glass in our DFT code, 6 runs (103 atoms): 127 to 944 s each on 16 vCPUs (AMD EPYC).", "levels of the glass in our DFT code, once with HSE06 and twice with dielectric-dependent PBE0, 6 runs (103 atoms): 191 to 535 s each on 16 vCPUs (AMD EPYC, Intel Xeon).", "melt and quench of the insulator on the channel with PET-MAD, 10 runs (277 atoms): 583 to 3,719 s each on 16 vCPUs (AMD EPYC, Intel Xeon).", "r²SCAN relaxation of the stack in our DFT code, 10 runs (373 atoms): 190 to 739 s each on 16 vCPUs (AMD EPYC, Intel Xeon)."]}